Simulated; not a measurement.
{"formula": "V2S3", "space_group": "P-1", "property": "phonon spectrum", "method": {"name": "harmonic phonons by finite displacements in r²SCAN", "program": "The DFT code for the forces and phonopy 4.13 for the interpolation, with our own scripts for the force constants and sums", "known_error": "In our tests on crystals that r²SCAN makes magnetic metals, the highest optical frequency at Γ, without any longitudinal shift, was typically 4% from the measured one and at worst 19% (12 crystals), but it gave a stable ferromagnet (hcp Co) a large imaginary mode in two programs."}, "notes": ["The force constants are from frozen waves at 8 distinct wavevectors, on a superlattice that is at least 11 Å across.", "The electrons are smeared by 0.15 eV, which weakens any anomaly that comes from the Fermi surface.", "The sums over the modes are given whether or not the crystal survives to each temperature, and leave out anharmonicity, thermal expansion, the electrons' part and the spins' part.", "The k-points can move a metal's low modes far: in our tests a denser mesh raised one by half in one metal, and made a large imaginary one real in another.", "An instability that the Fermi surface causes between the calculated wavevectors could be missed, as could a weak one to a uniform strain.", "The Debye temperature is that of a Debye spectrum with the same mean frequency, and can lie far from the usual one, which rests on the sound waves.", "The dispersion's lines are in the reciprocal axes of the conventional cell, and run from Γ up to the wave that doubles the primitive cell. A point with * is interpolated, which is least sure for the lowest branches, and can make a real mode imaginary.", "Wavevectors q are in the reciprocal axes of the conventional cell.", "The remaining notes are on the crystal's structure and ground state.", "Without a U, r²SCAN can turn an insulating sulfide or selenide with moments into a metal, as r²SCAN did GaV₄S₈ in our tests, though most such metals had no gap in HSE06 either.", "r²SCAN can give a metal moments that are too large, or that the real one lacks, and can choose the wrong order.", "r²SCAN's large moments on V made several metals' volumes over 5% too large in our tests."], "caution": "The crystal's structure or ground state is in some doubt; see the notes after the results.", "structure": {"cell": {"a": 5.995, "b": 6.615, "c": 8.816, "alpha": 99.78, "beta": 90.2, "gamma": 90.03}, "sites": [["V", "2i", 0.2323, 0.1001, 0.0758], ["V", "2i", 0.2357, 0.7471, 0.7454], ["V", "2i", 0.243, 0.4126, 0.4284], ["V", "2i", 0.2609, 0.7556, 0.2484], ["S", "2i", 0.0751, 0.0828, 0.8286], ["S", "2i", 0.0854, 0.4253, 0.1718], ["S", "2i", 0.0875, 0.7512, 0.4972], ["S", "2i", 0.4106, 0.7667, 0.9971], ["S", "2i", 0.4183, 0.0933, 0.3239], ["S", "2i", 0.4216, 0.4228, 0.668]], "relaxed_in": "r²SCAN", "starting_structure": "a calculated one from the Open Quantum Materials Database"}, "values": {"has_imaginary_modes": false, "highest_frequency_cm-1": 387, "optical_frequencies_at_gamma_cm-1": [69, 80, 97, 111, 120, 129, 135, 136, 146, 147, 161, 162, 173, 177, 180, 201, 204, 205, 207, 227, 229, 235, 236, 243, 245, 253, 261, 269, 272, 278, 278, 282, 287, 289, 293, 296, 297, 298, 300, 302, 307, 310, 318, 325, 327, 328, 332, 335, 338, 344, 345, 350, 350, 357, 364, 370, 375], "frequencies_at_zone_boundary_cm-1": {"q = (1/2, 0, 0)": [45, 58, 92, 92, 97, 105, 122, 122, 132, 137, 138, 145, 146, 149, 154, 156, 161, 166, 190, 197, 201, 203, 226, 228, 238, 243, 248, 250, 255, 262, 265, 267, 276, 279, 284, 288, 290, 291, 293, 295, 302, 305, 307, 309, 311, 312, 329, 330, 330, 332, 337, 342, 345, 346, 346, 350, 356, 359, 374, 375], "q = (1/2, 1/2, 1/2)": [54, 58, 103, 106, 110, 111, 115, 118, 124, 131, 132, 134, 146, 147, 159, 160, 168, 169, 187, 190, 204, 204, 231, 235, 239, 241, 245, 249, 258, 260, 272, 274, 277, 280, 285, 287, 287, 293, 296, 301, 301, 303, 305, 310, 310, 312, 319, 323, 326, 331, 336, 337, 342, 343, 348, 354, 356, 356, 372, 374], "q = (0, 1/2, 1/2)": [54, 66, 79, 82, 106, 111, 114, 127, 127, 132, 141, 149, 153, 160, 167, 173, 174, 179, 180, 187, 197, 203, 220, 220, 236, 241, 245, 246, 252, 258, 263, 273, 275, 278, 284, 288, 291, 294, 295, 297, 300, 303, 306, 307, 312, 320, 321, 322, 326, 332, 335, 339, 342, 344, 349, 349, 352, 358, 370, 387], "q = (0, 0, 1/2)": [61, 65, 67, 70, 87, 94, 117, 117, 130, 147, 152, 154, 157, 160, 160, 167, 177, 189, 190, 191, 199, 209, 229, 230, 237, 239, 245, 246, 252, 255, 269, 272, 278, 278, 280, 283, 284, 288, 299, 300, 305, 306, 310, 313, 314, 316, 323, 327, 331, 332, 337, 339, 346, 347, 349, 350, 352, 360, 370, 375], "q = (0, 1/2, 0)": [65, 74, 82, 84, 102, 106, 119, 122, 130, 149, 155, 155, 160, 161, 167, 168, 172, 173, 187, 187, 193, 206, 221, 226, 236, 242, 246, 247, 253, 257, 264, 272, 274, 280, 282, 282, 286, 287, 297, 304, 306, 308, 310, 311, 317, 318, 322, 323, 325, 333, 339, 341, 343, 345, 348, 349, 353, 355, 377, 378], "q = (1/2, 1/2, 0)": [67, 82, 94, 99, 108, 118, 123, 126, 132, 134, 139, 142, 145, 148, 151, 154, 174, 176, 188, 196, 202, 205, 224, 236, 239, 242, 245, 258, 259, 263, 263, 267, 275, 281, 282, 289, 294, 295, 297, 300, 304, 307, 311, 312, 314, 317, 317, 324, 326, 330, 337, 342, 344, 344, 346, 352, 355, 356, 372, 372], "q = (1/2, 0, 1/2)": [74, 89, 92, 97, 107, 110, 117, 131, 133, 136, 146, 149, 157, 159, 164, 167, 170, 175, 183, 186, 192, 194, 225, 229, 235, 236, 245, 256, 257, 260, 264, 268, 273, 274, 280, 286, 287, 289, 297, 302, 305, 308, 310, 313, 318, 320, 322, 329, 332, 335, 335, 343, 347, 348, 349, 350, 353, 356, 373, 374]}, "dispersion_cm-1": {"(ζ, 0, 0)": {"ζ = 0": [0, 0, 0, 69, 80, 97, 111, 120, 129, 135, 136, 146, 147, 161, 162, 173, 177, 180, 201, 204, 205, 207, 227, 229, 235, 236, 243, 245, 253, 261, 269, 272, 278, 279, 282, 287, 289, 293, 296, 297, 298, 300, 303, 307, 310, 318, 325, 327, 328, 332, 335, 338, 344, 345, 350, 350, 357, 364, 370, 375], "ζ = 1/4*": [42, 51, 60, 77, 79, 101, 114, 122, 130, 134, 138, 142, 150, 155, 156, 169, 170, 173, 196, 202, 203, 205, 227, 229, 235, 237, 246, 250, 253, 263, 266, 271, 275, 279, 281, 287, 291, 293, 294, 297, 299, 302, 306, 307, 311, 315, 326, 327, 331, 332, 336, 340, 344, 345, 349, 350, 357, 363, 370, 376], "ζ = 1/2": [45, 58, 92, 92, 97, 105, 122, 122, 132, 137, 138, 145, 146, 149, 154, 156, 161, 166, 190, 197, 201, 203, 226, 228, 238, 243, 248, 250, 255, 262, 265, 267, 276, 279, 284, 288, 290, 291, 293, 295, 302, 305, 307, 309, 311, 312, 329, 330, 330, 332, 337, 342, 345, 346, 346, 350, 356, 359, 374, 375]}, "(0, ζ, 0)": {"ζ = 0": [0, 0, 0, 69, 80, 97, 111, 120, 129, 135, 136, 146, 147, 161, 162, 173, 177, 180, 201, 204, 205, 207, 227, 229, 235, 236, 243, 245, 253, 261, 269, 272, 278, 279, 282, 287, 289, 293, 296, 297, 298, 300, 303, 307, 310, 318, 325, 327, 328, 332, 335, 338, 344, 345, 350, 350, 357, 364, 370, 375], "ζ = 1/4*": [38, 46, 72, 74, 95, 106, 108, 121, 127, 133, 148, 149, 156, 161, 164, 170, 172, 179, 196, 200, 200, 208, 222, 230, 233, 239, 245, 247, 251, 260, 267, 270, 275, 277, 282, 285, 287, 289, 299, 301, 303, 303, 306, 310, 313, 318, 321, 326, 328, 334, 336, 339, 344, 345, 349, 350, 352, 359, 373, 378], "ζ = 1/2": [65, 74, 82, 84, 102, 106, 119, 122, 130, 149, 155, 155, 160, 161, 167, 168, 172, 173, 187, 187, 193, 206, 221, 226, 236, 242, 246, 247, 253, 257, 264, 272, 274, 280, 282, 282, 286, 287, 297, 304, 306, 308, 310, 311, 317, 318, 322, 323, 325, 333, 339, 341, 343, 345, 348, 349, 353, 355, 377, 378]}, "(0, 0, ζ)": {"ζ = 0": [0, 0, 0, 69, 80, 97, 111, 120, 129, 135, 136, 146, 147, 161, 162, 173, 177, 180, 201, 204, 205, 207, 227, 229, 235, 236, 243, 245, 253, 261, 269, 272, 278, 279, 282, 287, 289, 293, 296, 297, 298, 300, 303, 307, 310, 318, 325, 327, 328, 332, 335, 338, 344, 345, 350, 350, 357, 364, 370, 375], "ζ = 1/4*": [33, 36, 56, 78, 83, 100, 105, 119, 129, 139, 146, 148, 155, 161, 163, 170, 176, 181, 196, 201, 202, 208, 228, 230, 235, 238, 243, 248, 252, 259, 268, 273, 278, 278, 281, 283, 287, 291, 298, 299, 301, 304, 307, 308, 312, 317, 324, 326, 330, 333, 335, 338, 345, 346, 348, 351, 355, 362, 370, 375], "ζ = 1/2": [61, 65, 67, 70, 87, 94, 117, 117, 130, 147, 152, 154, 157, 160, 160, 167, 177, 189, 190, 191, 199, 209, 229, 230, 237, 239, 245, 246, 252, 255, 269, 272, 278, 278, 280, 283, 284, 288, 299, 300, 305, 306, 310, 313, 314, 316, 323, 327, 331, 332, 337, 339, 346, 347, 349, 350, 352, 360, 370, 375]}}, "density_of_states": {"bin_width_cm-1": 20, "percent_of_modes": [0, 0, 1, 3, 3, 5, 5, 7, 6, 5, 2, 6, 7, 8, 10, 11, 9, 11, 3, 0]}, "mean_frequency_cm-1": 242, "mean_frequency_by_element_cm-1": {"V": 200, "S": 270}, "debye_temperature_of_the_mean_frequency_K": 464, "widest_gap_cm-1": 9, "branch_groups": [{"branches": 22, "range_cm-1": [0, 209], "kinetic_energy_percent": {"V": 67, "S": 33}}, {"branches": 38, "range_cm-1": [218, 387], "kinetic_energy_percent": {"S": 76, "V": 24}}], "zero_point_energy_meV_per_atom": 45.0, "vibrational_free_energy_meV_per_atom": {"50 K": 45, "100 K": 43, "200 K": 31, "298 K": 10, "600 K": -96, "1000 K": -295}, "vibrational_entropy_J_per_K_mol_atoms": {"50 K": 1.4, "100 K": 6.1, "200 K": 16.6, "298 K": 24.9, "600 K": 41.2, "1000 K": 53.7}, "isochoric_heat_capacity_J_per_K_mol_atoms": {"50 K": 3.4, "100 K": 10.7, "200 K": 19.2, "298 K": 22.0, "600 K": 24.2, "1000 K": 24.7}, "isochoric_specific_heat_at_298_K_J_per_g_K": 0.556, "mean_on_site_force_constant_N_per_m": {"V": 142, "S": 150}, "rms_displacement_along_one_axis_at_298_K_Å": {"V": 0.089, "S": 0.081}, "rms_displacement_along_one_axis_at_0_K_Å": {"V": 0.046, "S": 0.048}, "rms_displacement_by_axis_at_298_K_Å": {"V": {"a": 0.084, "b": 0.085, "c": 0.093}, "S": {"a": 0.08, "b": 0.082, "c": 0.081}}}, "ground_state": {"method": "r²SCAN", "program": "dft", "energy_above_hull_meV_per_atom": 18, "magnetic_order": "antiferromagnetic", "kind_of_order_is_decided_in_this_method": false}, "notes_on_the_results": {"notes": ["The zone's boundary is listed only where a wave doubles the cell. The softest mode there has 70% of its kinetic energy on V and 30% on S. V moves furthest.", "The forces are those of its calculated antiferromagnetic order at 0 K.", "The remaining notes are on the crystal's structure and ground state.", "The crystal's relaxation began in space group R-3 with 10 atoms in the primitive cell, and didn't keep that symmetry.", "The magnetic order is undecided, since the states that were compared may fill their orbitals differently.", "Against the structure on which the magnetic orders were first compared, the lowest one's relaxation strains the crystal by up to 3.4% and shifts atoms by up to 0.17 Å."]}, "run_times": {"this_property": ["r²SCAN single point, 240 runs (spin-polarised): from 1.8 min (40 atoms, 72 k-points) to 9.2 min (80 atoms, 36 k-points) on 16 vCPUs, summing to 21 h.", "r²SCAN single point, 31 runs (spin-polarised): from 1.9 min (40 atoms, 72 k-points) to 6.4 min (80 atoms, 36 k-points) on 16 vCPUs (AMD EPYC), summing to 2.4 h.", "phonopy, phonon spectrum and thermal properties from given force constants (20 atoms): 3 s on 4 vCPUs (Intel Xeon).", "phonopy, phonon density of states from given force constants (20 atoms): 2 s on 4 vCPUs (Intel Xeon).", "phonopy, phonon dispersion from given force constants (20 atoms): 2 s on 4 vCPUs (Intel Xeon).", "Together these used 381 vCPU-hours."]}}